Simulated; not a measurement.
{"formula": "Li2CoMnCl6", "space_group": "R3", "property": "effective masses", "method": {"name": "r²SCAN+U without spin–orbit coupling or phonons, as the bare bands' conductivity masses, averaged over each edge's carriers at 300 K", "program": "The DFT code and BoltzTraP2 26.3.1"}, "notes": ["A carrier's mass is the harmonic mean over directions.", "The distance to the next band is the least at one k-point, among the states within 0.1 eV of the edge.", "A density-of-states mass is that of one band with both spins which would hold as many carriers.", "The moments are held in their order, which a real crystal may have lost at 300 K. Another order, even of nearly the same energy, can halve or double a heavy mass.", "Values are capped at 50 mₑ. A heavier mass is only rough, and the interpolation's noise can make it far too light.", "These masses can depend strongly on the U, and with the same U two codes differed by a quarter in one of our tests. Real carriers in such a crystal may hop as small polarons, which are left out.", "The remaining notes are on the crystal's structure and ground state.", "In our tests on five chlorides and bromides, the gap in r²SCAN with a U was up to 1.5 eV too narrow.", "r²SCAN+U can choose the wrong magnetic order, or give one to a crystal that really has none."], "caution": "Some of these results are doubtful; see the notes after them.", "values": {"electron_mass_mₑ": "over 50", "electron_masses_by_direction_mₑ": {"in the ab plane": "over 50", "along c": "over 50"}, "electron_density_of_states_mass_mₑ": 14, "effective_density_of_conduction_states_at_300_K_per_cm3": 1.3e+21, "conduction_bottom_at": "Γ", "distance_to_the_next_conduction_band_of_its_spin_eV": 0.48, "distance_to_the_conduction_bottom_of_the_other_spin_eV": 1.58, "hole_mass_mₑ": 9.0, "hole_masses_by_direction_mₑ": {"in the ab plane": 11, "along c": 6.7}, "hole_density_of_states_mass_mₑ": 12, "effective_density_of_valence_states_at_300_K_per_cm3": 1.1e+21, "valence_top_at": "Γ", "distance_to_the_next_valence_band_of_its_spin_eV": 0.0, "distance_to_the_valence_top_of_the_other_spin_eV": 0.45}, "structure": {"cell": {"a": 6.309, "c": 17.207}, "sites": [["Li", "3a", 0, 0, 0], ["Li", "3a", 0, 0, 0.4976], ["Co", "3a", 0, 0, 0.6924], ["Mn", "3a", 0, 0, 0.1938], ["Cl", "9b", 0.0203, 0.3417, 0.7643], ["Cl", "9b", 0.025, 0.6705, 0.2672]], "relaxed_in": "r²SCAN+U (U = 2.3 eV on Co and 1.7 eV on Mn)", "starting_structure": "a calculated one from the Alexandria database"}, "ground_state": {"method": "r²SCAN+U", "program": "dft", "energy_above_hull_meV_per_atom": 29, "magnetic_order": "ferrimagnetic"}, "notes_on_the_results": {"notes": ["Electrons, whose edge lies at Γ: 75 mₑ in the ab plane and 64 along c, with a harmonic mean of 71. Their density-of-states mass, that of one band with both spins which would hold as many carriers as all their valleys do, is 14.0 mₑ. At the edge's own wavevector, the next band of its spin lies 0.80 eV higher. Among the states within 0.1 eV of the edge, that vertical distance falls to about 0.48 eV. The other spin's edge lies about 1.58 eV higher."], "on_the_method": {"known_error": "We have no test on magnets or on bands as narrow as its electrons' and holes', whose masses depend strongly on the functional and the U, and whose real carriers often hop as small polarons."}}, "run_times": {"this_property": ["r²SCAN+U single point with band energies, 6 runs (10 atoms, 6×6×6 k-mesh, spin-polarised): from 10 s (bands at 168 k-points) to 55 s (bands at 56 k-points) on 16 vCPUs, summing to 2.4 min.", "BoltzTraP2, band interpolation and Boltzmann transport (10 atoms, 4 bands, 491 irreducible k-points): 6 s on 4 vCPUs (AMD EPYC).", "Together these used 39 vCPU-minutes."]}}